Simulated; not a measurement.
{"formula": "Sc3Ga5", "space_group": "Pnma", "property": "relaxed structure and formation energy", "method": {"name": "r²SCAN", "program": "dft", "known_error": "On alloys and other crystals with few anions or none in our tests, it missed measured formation enthalpies by 0.05 eV per atom and volumes by 1.5% on average. Its competing phases and elements may have used one too. Put on one zero, their energies agreed within 0.13 meV per atom in nine of ten, but about one magnetic run in fifty ended in another state."}, "notes": ["A learned potential took the relaxation's first steps, and DFT finished it. No distortion of lower symmetry was looked for, except any that an order of spins or orbitals brings, so the crystal may be unstable against one.", "The hull is built from a list of measured and predicted phases of these elements, in the same method. Most of those were relaxed by a learned potential and then loosely by DFT, which in a few left the potential's cell as it was.", "In our tests the cohesive energies of 22 transition metals missed by 0.4 eV per atom on average, and a compound carries its elements' errors in proportion.", "The states at the Fermi level are averaged over about 0.1 eV.", "A label such as Sc1 counts that element's sites, in the structure's order.", "Our list of phases has no other structure of this formula, so none was compared."], "values": {"formation_energy_eV_per_atom": -0.655, "energy_above_hull_meV_per_atom": 0, "cohesive_energy_eV_per_atom": 3.94, "band_gap_eV": 0.0, "states_at_fermi_level_per_eV_per_atom": 0.46, "unenhanced_sommerfeld_coefficient_mJ_per_K2_per_mol_of_atoms": 1.09, "density_g_per_cm3": 5.56, "volume_Å3_per_atom": 18.03, "magnetic_order": "none", "dimensions_of_bonding": 3, "is_polar": false, "nearest_neighbours_Å": {"Ga–Ga": 2.6, "Sc–Ga": 2.68}, "neighbours": {"Sc1": "9 Ga at 2.68 to 3.12 Å and 4 Sc (2 at 3.54 and 2 at 3.63 Å)", "Sc2": "10 Ga at 2.81 to 3.15 Å and 5 Sc at 3.44 to 3.65 Å", "Ga1": "4 Ga (2 at 2.60, 1 at 2.80 and 1 at 2.96 Å) and 6 Sc at 2.77 to 3.12 Å", "Ga2": "6 Ga at 2.67 to 3.14 Å and 5 Sc (1 at 2.68, 2 at 2.93 and 2 at 2.95 Å)", "Ga3": "4 Ga (2 at 2.61, 1 at 2.67 and 1 at 3.14 Å) and 6 Sc at 2.80 to 3.15 Å", "Ga4": "4 Ga at 2.60 to 2.79 Å and 6 Sc at 2.78 to 3.09 Å"}, "lowest_mixture_of_other_formulas": [{"formula": "ScGa2", "space_group": "Imma", "share_of_atoms": 0.75, "formation_energy_eV_per_atom": -0.624, "structure_is_from": "the Materials Project"}, {"formula": "ScGa", "space_group": "Cmcm", "share_of_atoms": 0.25, "formation_energy_eV_per_atom": -0.683, "structure_is_from": "the Materials Project"}], "energy_above_that_mixture_meV_per_atom": -16}, "structure": {"cell": {"a": 10.941, "b": 9.209, "c": 5.727}, "sites": [["Sc", "4c", 0.0688, 0.25, 0.1506], ["Sc", "8d", 0.1466, 0.506, 0.6084], ["Ga", "4c", 0.0059, 0.25, 0.6186], ["Ga", "4c", 0.2508, 0.25, 0.8383], ["Ga", "4c", 0.2952, 0.25, 0.3801], ["Ga", "8d", 0.0937, 0.5501, 0.1241]], "relaxed_in": "r²SCAN", "before_relaxation": {"source": "a calculated one from the Materials Project", "space_group": "Pnma", "cell": {"a": 10.98, "b": 9.207, "c": 5.723}, "sites": [["Sc", "4c", 0.0687, 0.25, 0.1512], ["Sc", "8d", 0.1465, 0.5055, 0.6083], ["Ga", "4c", 0.005, 0.25, 0.6188], ["Ga", "4c", 0.2506, 0.25, 0.8385], ["Ga", "4c", 0.2948, 0.25, 0.3789], ["Ga", "8d", 0.094, 0.5506, 0.1231]]}}, "notes_on_the_results": {"notes": ["The formation energy is relative to hcp Sc (ferromagnetic in r²SCAN, unlike the real metal; the moments lower it by about 40 meV per atom) and α-Ga.", "The relaxed crystal is itself among the listed phases, one from the Materials Project, and the Materials Project or the COD lists a sample in its space group.", "No lower state came from starting with parallel or opposed spins."]}, "run_times": {"relaxation_and_ground_state": ["The learned potential PET-MAD, first guess at the structure, which DFT may not use (32 atoms): 13 s on 4 vCPUs (AMD EPYC).", "r²SCAN single point, 7 runs (32 atoms): from 31 s (60 k-points, light settings) to 1.7 min (60 k-points, spin-polarised, light settings) on 4 vCPUs, summing to 8.3 min.", "r²SCAN single point, 4 runs (32 atoms, 60 k-points, spin-polarised, light settings): 20 to 44 s each on 16 vCPUs (AMD EPYC), summing to 2.0 min.", "r²SCAN single point, 3 runs (spin-polarised, light settings): from 3 s (32 atoms, 60 k-points) to 4 s (64 atoms, 30 k-points) on one H100 GPU, summing to 12 s.", "r²SCAN relaxation (32 atoms, 72 k-points, 5 steps): 1.8 min on 4 vCPUs (Intel Xeon 6975P-C).", "r²SCAN single point with band energies (32 atoms, 90 k-points, bands at 95 k-points): 5.9 min on 4 vCPUs (AMD EPYC 7R43).", "Together these used 97 vCPU-minutes and 12 s of an H100."]}}